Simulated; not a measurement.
{"formula": "BaAg2F8", "space_group": "I-4", "property": "lattice thermal conductivity", "of": {"temperature_K": 300}, "method": {"name": "the phonons' Boltzmann equation with three-phonon, four-phonon and isotope scattering, and wave-like tunnelling between branches, on forces from r²SCAN", "program": "The DFT code, phono3py 4.13 and FourPhonon 1.3, with our own scripts for the force constants", "known_error": "In our tests near 300 K, some in PBEsol, crystals that were too anharmonic for this method or had imaginary modes came out at 0.3 to 4 times the measured value."}, "notes": ["The crystal is taken as perfectly ordered, and any mixing of its elements on one kind of site, as in a solid solution, would usually lower the conductivity, and greatly if their masses differ widely.", "An element's sites are numbered in the order in which the structure lists them.", "Wavevectors q are in the reciprocal axes of the conventional cell.", "The remaining notes are on the crystal's structure and ground state.", "In our tests on oxides and fluorides of Cu or Ag that is beyond divalent, the gap in r²SCAN was typically 45 to 65% narrower than HSE06's, which may itself be too wide."], "caution": "Some of these results are doubtful; see the notes after them.", "structure": {"cell": {"a": 9.769, "c": 7.175}, "sites": [["Ag", "8g", 0.1607, 0.2166, 0.6182], ["Ba", "2a", 0, 0, 0], ["Ba", "2c", 0, 0.5, 0.25], ["F", "8g", 0.0213, 0.827, 0.7011], ["F", "8g", 0.041, 0.7822, 0.2878], ["F", "8g", 0.105, 0.6065, 0.9562], ["F", "8g", 0.1577, 0.2482, 0.025]], "relaxed_in": "r²SCAN", "starting_structure": "a guess, made by putting other elements into another crystal's structure, and relaxing or resizing it with learned potentials"}, "values": {"conductivity_W_per_m_K": null}, "ground_state": {"method": "r²SCAN", "program": "dft", "energy_above_hull_meV_per_atom": 0, "magnetic_order": "none"}, "notes_on_the_results": {"notes": ["The conductivity isn't settled, since at 300 K the calculated widths of its phonons are on average 11.5% of their frequencies, and we trust this perturbation theory only up to 8%. Without four-phonon scattering, whose calculated rates are unsure once they are so high, the mean width would be 7.1%. The fitted force constants give no imaginary phonon.", "The solution itself came to 0.44 W/(m K), as a mean over directions. That and the figures below may be far off, and count as no values. In our tests, crystals that were too anharmonic mostly came out at 0.4 to 0.9 times their measured conductivities, but CuI at 4 times. The force constants were fitted to the forces in 70 randomly displaced supercells, with Born charges found by perturbation theory with r²SCAN.", "By direction, the solution came to 0.48 W/(m K) in the plane of a and b, and 0.35 along c.", "The heat capacity is 2.28 MJ/(m³ K). In displacements as large as classical thermal motion's, the cubic forces are 20% of the harmonic ones. The strongest bonds set that figure, which says little of a loosely held atom. Over all the modes, most of which carry little heat, the phonons' widths are on average 11.5% of their frequencies, and would be 7.1% without four-phonon scattering. Four-phonon collisions make 27% of the scattering of those that carry the heat.", "Half of the heat is carried by phonons below 25 cm⁻¹, and nine tenths below 204, in a spectrum that reaches 637 and whose widest gap runs from 287 to 481. Half is carried by free paths of over 2.4 nm, in modes that hold 0.52% of the heat capacity. Half is carried by phonons that are faster than 1.3 km/s, and half by those that live longer than 1.9 ps. These medians follow whichever modes still carry the heat, so more scattering can raise them.", "By frequency, in steps of 25 cm⁻¹ from zero, the shares of the heat are 51, 22, 6, 4, 3, 2, 1, 1, 3 and 2%, with 5% above 250. By branch, counted from the lowest at each wavevector, the first 6 carry 19, 23, 28, 1, 1 and 1%, and the other 60 together 26%.", "These are the 8 modes with the largest shares of the heat on this mesh of 250 wavevectors, each with its number of equivalent wavevectors, its frequency, speed and lifetime, and their joint share: branch 3 at q = (1/5, 0, 0), ×4, 19 cm⁻¹, 2.6 km/s, 5.8 ps, 10.5%; branch 3 at q = (0, 0, 1/5), ×2, 24 cm⁻¹, 2.4 km/s, 4.6 ps, 5.1%; branch 2 at q = (1/5, 0, 0), ×4, 10 cm⁻¹, 1.7 km/s, 6.3 ps, 4.6%; branch 3 at q = (1/5, 0, 1/5), ×8, 29 cm⁻¹, 2.0 km/s, 1.9 ps, 4.2%; branch 3 at q = (1/5, 1/5, 0), ×4, 29 cm⁻¹, 2.6 km/s, 2.6 ps, 4.2%; branch 2 at q = (1/5, 0, 1/5), ×8, 17 cm⁻¹, 1.5 km/s, 3.1 ps, 3.9%; branch 1 at q = (1/5, 1/5, 0), ×4, 8 cm⁻¹, 1.6 km/s, 6.1 ps, 3.7%; branch 1 at q = (1/5, 0, 0), ×4, 9 cm⁻¹, 1.3 km/s, 7.0 ps, 3.0%. The modes nearest Γ also stand for the longer waves that the mesh misses, so their shares, and those of the lowest frequencies, depend on the mesh. The four-phonon rates are sampled at random, so the lifetime and share of a mode that is scattered mostly that way can be far off.", "It would be 13% higher without four-phonon scattering, the same with one isotope of each element, and the same by relaxation times, which treat every collision as resisting the flow. Tunnelling between modes gives 73% of it, or 0.32 W/(m K), which is left out of the shares of the heat above. Our own correction for the longest sound waves, which phono3py's mesh samples poorly, gives 5% of the conductivity. In grains of 100 nm, whose walls scatter every phonon, it is 0.43 W/(m K), or 98% as much. That includes 0.32 W/(m K) of tunnelling, which was calculated again with the walls' scattering added to the modes' widths. Of the heat in those grains, tunnelling aside, half is carried below 25 cm⁻¹ and nine tenths below 206, and the lowest three branches carry 68%. With tunnelling, the conductivity within such a grain is 0.48 W/(m K) along a, 0.48 along b and 0.35 along c. Tunnelling isn't calculated again for the mean values without four-phonon scattering and with one isotope of each element, but is held at 0.32 W/(m K).", "By the fitted force constants, the lowest optical mode at Γ is 39 cm⁻¹, with 52% of its kinetic energy on F (16% on F3 and 14% on F4) and 42% on Ag; and the lowest mode of the waves that double the cell, at q = (1/2, 1/2, 0), is 19 cm⁻¹, with 37% of its kinetic energy on F (12% on F3 and 10% on F2), 35% on Ag and 27% on Ba (15% on Ba1 and 12% on Ba2). Under 40 cm⁻¹ the fit can be off by tens of cm⁻¹, and can hide a weak instability. A mode can be low because its atoms are heavy, so these shares needn't show which atom is held most loosely.", "At 300 K its phonons are strongly damped. Heat then also shifts their frequencies, which is left out, and can change the value by a third or more.", "A separate calculation of its harmonic spectrum, by frozen waves, found no imaginary mode at its own wavevectors."]}, "run_times": {"this_property": ["Drawing of randomly displaced supercells: 3 s on 4 vCPUs (Intel Xeon).", "r²SCAN single point, 4 runs (110 atoms, 1 k-point): 23 to 26 s each on 4 vCPUs (Intel Xeon), summing to 98 s.", "r²SCAN single point, 70 runs: from 5 s (88 atoms, 2 k-points) to 28 s (110 atoms, 4 k-points) on 16 vCPUs, summing to 13 min.", "r²SCAN DFPT permittivity and Born charges with their ground state (22 atoms, 45 k-points, further k-points of its own for the field's response): 27 s on 16 vCPUs (Intel Xeon).", "phono3py and FourPhonon, phonon Boltzmann transport with three-phonon scattering and randomly sampled four-phonon processes, after a fit of force constants to given forces (22 atoms, 250 three-phonon q-points): 5.4 min on 16 vCPUs (AMD EPYC).", "Together these used 5.2 vCPU-hours."]}}